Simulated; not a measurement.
{"formula": "PbZnO3", "space_group": "R3c", "property": "Seebeck coefficient against doping and temperature", "of": {"carriers": "electrons"}, "method": {"name": "Boltzmann equation at a constant relaxation time, on r²SCAN's bands with spin–orbit coupling", "program": "The DFT code and BoltzTraP2 26.3.1", "known_error": "In our tests on 18 doped crystals with gaps under 1 eV in r²SCAN, it missed 76 measured coefficients by 24 μV/K in the median, and nine in ten by under 100."}, "notes": ["BoltzTraP2 interpolated the bands from 127 k-points that symmetry leaves distinct, and misses further points near the edges by about 1 meV.", "The undoped values hang on the gap, and the coefficient above all on the assumption that electrons and holes have the same relaxation time.", "Each mass is that of one parabolic band with as many electrons and the same conductivity or Seebeck coefficient. Those are of the electrons alone, and count the undoped crystal's own among them.", "The values without an axis are for grains of all orientations side by side.", "While one sign of carrier conducts, the coefficient depends on how the relaxation time changes with energy, and not on its length. The second set of values has scattering in proportion to the density of states, which in doped crystals missed measurements by more, nearly always falling short, and sometimes had the wrong sign.", "Doping only moves the Fermi level in the static crystal's bands, which is crude at 10²¹ per cm³. Phonon drag and polarons are left out, and whether the crystal can be so doped or so heated isn't calculated.", "The remaining notes are on the crystal's structure and ground state.", "The gap of an oxide of Zn, Cd, In or tetravalent Sn in r²SCAN is often half the real one."], "caution": "Some of these results are doubtful; see the notes after them.", "values": {"net_doping_per_cm3": [1e+18, 1e+19, 1e+20, 1e+21], "seebeck_coefficient_microvolt_per_K": {"300 K": [-264, -108, -29, null], "600 K": [-153, -148, -58, null], "900 K": [-120, -121, -84, null]}, "seebeck_coefficient_with_scattering_by_density_of_states_microvolt_per_K": {"300 K": [-219, -71, -10, null], "600 K": [-146, -112, -22, null], "900 K": [-102, -94, -37, null]}, "seebeck_coefficient_by_axis_microvolt_per_K": {"a": {"300 K": [-263, -108, -29, null], "600 K": [-152, -148, -59, null], "900 K": [-120, -122, -85, null]}, "c": {"300 K": [-264, -108, -29, null], "600 K": [-154, -147, -58, null], "900 K": [-119, -120, -84, null]}}, "conductivity_over_relaxation_time_1e18_per_ohm_m_s": {"300 K": [0.16, 1.4, 11, null], "600 K": [1.1, 1.8, 10, null], "900 K": [3.5, 3.8, 10, null]}, "conductivity_over_relaxation_time_by_axis_1e18_per_ohm_m_s": {"a": {"300 K": [0.16, 1.4, 11, null], "600 K": [1.1, 1.8, 11, null], "900 K": [3.5, 3.9, 10, null]}, "c": {"300 K": [0.16, 1.4, 10, null], "600 K": [1.1, 1.7, 10, null], "900 K": [3.4, 3.7, 10, null]}}, "undoped_seebeck_coefficient_microvolt_per_K": {"300 K": -292, "600 K": -151, "900 K": -119}, "undoped_seebeck_coefficient_with_scattering_by_density_of_states_microvolt_per_K": {"300 K": -325, "600 K": -150, "900 K": -103}, "undoped_seebeck_coefficient_by_axis_microvolt_per_K": {"a": {"300 K": -285, "600 K": -150, "900 K": -120}, "c": {"300 K": -306, "600 K": -152, "900 K": -119}}, "undoped_conductivity_over_relaxation_time_1e18_per_ohm_m_s": {"300 K": 0.046, "600 K": 1.1, "900 K": 3.4}, "undoped_conductivity_over_relaxation_time_by_axis_1e18_per_ohm_m_s": {"a": {"300 K": 0.047, "600 K": 1.1, "900 K": 3.5}, "c": {"300 K": 0.045, "600 K": 1.1, "900 K": 3.3}}, "undoped_carriers_of_each_sign_per_cm3": {"300 K": 2.9e+17, "600 K": 7.5e+18, "900 K": 2.7e+19}, "fermi_level_above_the_conduction_band_bottom_eV": {"300 K": [-0.01, 0.08, 0.36, null], "600 K": [0.04, 0.08, 0.35, null], "900 K": [0.12, 0.14, 0.34, null]}, "conductivity_mass_in_electron_masses": {"300 K": [0.19, 0.2, 0.26, null], "600 K": [0.21, 0.22, 0.27, null], "900 K": [0.24, 0.24, 0.28, null]}, "seebeck_mass_in_electron_masses": {"300 K": [0.18, 0.18, 0.21, null], "600 K": [0.19, 0.19, 0.21, null], "900 K": [0.2, 0.2, 0.22, null]}, "highest_power_factor_over_relaxation_time_1e10_W_per_m_K2_s": {"300 K": 1.7, "600 K": 4.4, "900 K": 7.5}, "doping_at_that_power_factor_per_cm3": {"300 K": 7e+18, "600 K": 3e+19, "900 K": 7e+19}, "seebeck_coefficient_at_that_power_factor_microvolt_per_K": {"300 K": -131, "600 K": -112, "900 K": -97}, "with_a_coefficient_of_at_least_100_microvolt_per_K": {"highest_power_factor_over_relaxation_time_1e10_W_per_m_K2_s": {"900 K": 7.5}, "doping_at_that_power_factor_per_cm3": {"900 K": 6e+19}, "seebeck_coefficient_at_that_power_factor_microvolt_per_K": {"900 K": -101}}, "gap_of_these_bands_eV": 0.22}, "structure": {"cell": {"a": 5.429, "c": 14.352}, "sites": [["Pb", "6a", 0, 0, 0], ["Zn", "6a", 0, 0, 0.218], ["O", "18b", 0.042, 0.3595, 0.2749]], "relaxed_in": "r²SCAN", "starting_structure": "a calculated one from the Materials Project"}, "ground_state": {"method": "r²SCAN", "program": "dft", "energy_above_hull_meV_per_atom": 12, "magnetic_order": "none"}, "notes_on_the_results": {"notes": ["The undoped crystal's own electrons and holes change the coefficient by 10 μV/K or more up to 10¹⁸ per cm³ at 300 K, up to 10¹⁹ at 600 K and up to 10¹⁹ at 900 K, and the second set's often at heavier doping and lower temperature too. Those values hang on the gap, and on giving electrons and holes the same relaxation time. r²SCAN usually makes a gap too narrow. HSE06 gives these bands a gap of 1.19 eV.", "The bands have a gap of 0.22 eV, against a gap of 0.22 eV without spin–orbit coupling.", "Within 0.3 eV of their bottom, the conduction bands have minima at Γ (one valley).", "A null Seebeck coefficient at one doping is where the Fermi level would lie over 0.5 eV beyond the gap, which wasn't calculated.", "The highest power factor is sought among the dopings of 10¹⁷ to 10²¹ per cm³ that give the coefficient the carriers' own sign, and leave the Fermi level within 0.5 eV of the gap. At 900 K its coefficient is under 100 μV/K in size, so the carriers' own conduction of heat would leave a poor thermoelectric."]}, "run_times": {"this_property": ["r²SCAN+SOC single point with band energies, 3 runs (10 atoms, 162 k-points): from 13 s (bands at 22 k-points) to 34 s (bands at 89 k-points) on 16 vCPUs (Intel Xeon), summing to 65 s.", "BoltzTraP2, band interpolation and Boltzmann transport (10 atoms, 20 bands, 127 irreducible k-points): 10 s on 4 vCPUs (AMD EPYC).", "BoltzTraP2, band interpolation and search for valleys (10 atoms, 20 bands, 127 irreducible k-points): 3 s on 4 vCPUs (AMD EPYC).", "Together these used 18 vCPU-minutes."]}}